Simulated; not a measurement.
{"formula": "Ba2Cu2PuSe5", "space_group": "C2/m", "property": "band gap", "method": {"name": "HSE06, without phonons or spin–orbit coupling", "program": "dft", "known_error": "We have no test on such magnets, and in our tests on four magnetic dioxides of actinides HSE06 missed the measured gap by 0.3 eV on average."}, "notes": ["Whether the gap is direct is judged in the zone of the magnetic cell, which is twice as large as the crystal's primitive cell and folds its bands.", "HSE06 with spin–orbit coupling isn't set up here for magnets.", "Spin–orbit coupling, which is left out, splits a partly filled f shell, and may change this gap markedly.", "The remaining notes are on the crystal's structure and ground state.", "A partly filled 5f shell has several states in r²SCAN, and a calculation can end in one that is up to 0.1 eV per atom above the lowest, with another gap and another ranking of the magnetic orders.", "r²SCAN puts the filled 5f levels of plutonium too high and the empty ones too low, so the real gap may be much wider than r²SCAN's.", "r²SCAN+rVV10 can choose the wrong magnetic order, or give one to a crystal that really has none."], "caution": "The crystal's structure or ground state is in some doubt; see the notes after the results.", "structure": {"cell": {"a": 14.089, "b": 4.197, "c": 9.632, "beta": 115.74}, "sites": [["Ba", "4i", 0.1764, 0, 0.7002], ["Cu", "4i", 0.4491, 0, 0.7109], ["Pu", "2a", 0, 0, 0], ["Se", "2d", 0, 0.5, 0.5], ["Se", "4i", 0.1474, 0, 0.3122], ["Se", "4i", 0.3827, 0, 0.0635]], "relaxed_in": "r²SCAN+rVV10", "starting_structure": "a calculated one, made by putting other elements into a structure from the Materials Project or the Crystallography Open Database and relaxing it with the learned potential PET-OMat"}, "values": {"band_gap_eV": 0.21, "gap_type": "indirect", "least_direct_gap_eV": 0.54, "band_gap_with_spin_orbit_eV": null}, "ground_state": {"method": "r²SCAN+rVV10", "program": "dft", "energy_above_hull_meV_per_atom": 0, "band_gap_eV": 0.11, "magnetic_order": "antiferromagnetic"}, "notes_on_the_results": {"notes": ["The remaining notes are on the crystal's structure and ground state.", "The ground state's moments on plutonium are the spins alone, without the orbital moments that spin–orbit coupling brings. The real moments on plutonium, and their order, may be quite different, or they may vanish."]}, "run_times": {"this_property": ["HSE06 single point with band energies, 3 runs (20 atoms, 25 k-points, spin-polarised): from 26 min (bands at 7 k-points) to 37 min (bands at 9 k-points) on 32 vCPUs, summing to 92 min.", "PBEsol+U single point, 2 runs (20 atoms, 12 k-points, spin-polarised): 36 s to 1.7 min each on 4 vCPUs.", "PBEsol+U search for the lowest filling of the orbitals (20 atoms, 12 k-points, spin-polarised, light settings): 4.3 min on 16 vCPUs (Intel Xeon).", "Together these used 50 vCPU-hours."]}}